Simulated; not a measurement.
{"material": "amorphous SiO₂/largely crystalline HfO₂ with an oxide layer of 50% Al and 50% B", "family": "dipole layers between amorphous silica and largely crystalline hafnia", "design": {"dopant": "Al", "codopant": "B", "share": 50}, "added_cations_1e14_per_cm2": {"Al": 3.63, "B": 3.63}, "method": "Learned potentials made this structure. NEP89 quenched the two films, and PET-MAD relaxed them, and then, with every mass set to 25 u, melted the middle of the stack at 5000 K, held it at 3200 K for 4.5 ps, cooled it to 1400 K in 9 ps and then to 100 K, and relaxed it. r²SCAN at 500 eV (PAW, Γ point, dipole correction) then relaxed it for up to 12 steps, towards 0.12 eV/Å. Atoms tagged 0 stayed where the potentials put them, and those tagged 2 moved as one body. The undoped stacks' and crystalline oxides' values were calculated beforehand in the DFT code, with the same PAW files. A threshold shift is the vacuum step of a blank, which is the same stack with a layer of HfO₂, less this stack's.", "check_against_measurements": "This method missed its check: for six elements, differences between mean shifts were 0.32 V off, where 0.25 was allowed and predicting no change gives 0.44. That supports a large change's direction, and not its size. The other quantities are unchecked. Measured with Al alone, in other stacks: +40 mV for each 10¹⁴/cm² (Suarez-Segovia et al., IEEE Electron Device Letters), and +0.12 V for 0.56 nm of its oxide (Zheng et al., IEEE Transactions on Electron Devices, 2022). No measured shift was compared for B.", "limits": "There is no silicon channel, gate metal or fixed charge, and the layer was put at the interface by hand. The potentials have no explicit long-range electrostatics. PET-MAD's energies favour large dipoles more than r²SCAN's do, so it probably exaggerates differences between layers. The slab's free faces can set its gap. The melt's height is fixed by an assumed volume for each oxide, which the added thickness mostly repeats.", "note": "This is one small glass. Its step scatters from glass to glass by 0.6 to 1.2 V, depending on the layer, so only the mean of many is a prediction. A state's shares are as the DFT code divides it among the atoms, and another division would give other shares.", "zero_of_the_shifts": "The blank only adds HfO₂ to HfO₂, which should shift nothing, yet its vacuum step lies 0.26 ± 0.05 V from that of the stack with no layer, for an unknown cause. So the zero of these shifts is unsure by about that much, and those from the blank were mostly more negative than the measured ones.", "threshold_shift_of_all_cells_V": {"mean": 0.003, "standard_error": 0.094, "cells": 128, "mean_from_the_stack_with_no_layer": 0.268}, "r2SCAN": {"vacuum_step_hafnia_less_silica_eV": -1.995, "slab_gap_eV": 4.19, "highest_filled_state_shares": {"O": 0.95, "Si": 0.0, "Hf": 0.05, "B": 0.0, "Al": 0.0}, "lowest_empty_state_shares": {"O": 0.4, "Si": 0.0, "Hf": 0.59, "B": 0.0, "Al": 0.0}, "threshold_shift_V": 0.089, "largest_force_left_eV_per_angstrom": 0.094, "dopants": {"Al": {"effective_coordination_number": 3.88, "oxygen_bond_angstrom": 1.788, "share_of_its_oxygens_on_Si": 0.47, "share_of_its_oxygens_on_Hf": 0.4}, "B": {"effective_coordination_number": 2.87, "oxygen_bond_angstrom": 1.369, "share_of_its_oxygens_on_Si": 0.25, "share_of_its_oxygens_on_Hf": 0.58}}, "Si_O_Si_bridges": 43, "oxygens_on_one_Si": 10, "O_O_bonds": 0}, "structure_from_the_learned_potentials": {"cell_angstrom": [10.5, 10.5, 29.0], "elements": "O O O O O Si O Si O O O O Si O Si O Si O Si O O O O Si O Si Si Si O Si O O O Si O Si Si O Si Si O O Si O O Si O Si O O O O O O O Si Si O O O O Si O O O O O O Si O O Si O Hf O O O O Hf Hf O O Hf O O Hf O O Hf O Hf O O O O O Hf O Hf O O O O O O O Hf O O O Hf Hf Hf O O Hf O Hf Hf O O O Hf Hf Hf O O O O O O Hf Hf Hf O O Hf O O O O O O Hf B O O Al O Al B O Al O O Al O B O O O O O B", "tags": "00010111010101100110000000010110111000000010110111001100010111111011110112222121121122112121222212112222122121122112121222111122211211121111121211111111111111111111", "positions_angstrom": [[1.98, 3.914, 8.125], [7.871, 2.614, 8.243], [5.545, 5.747, 6.747], [5.395, 8.108, 10.658], [4.013, 0.08, 6.167], [1.138, 1.749, 12.028], [4.051, 5.866, 10.287], [0.868, 4.738, 11.747], [9.98, 6.447, 5.366], [8.655, 2.199, 13.479], [4.756, 4.007, 8.515], [6.948, 1.211, 11.731], [0.583, 4.335, 8.855], [7.116, 9.792, 9.813], [2.732, 8.986, 12.214], [0.914, 9.46, 9.105], [7.845, 2.907, 6.628], [0.47, 3.198, 11.901], [2.055, 10.474, 9.692], [8.814, 4.104, 6.107], [8.344, 1.584, 5.793], [6.611, 7.559, 8.424], [1.002, 4.284, 5.712], [5.262, 9.753, 6.783], [1.362, 9.98, 6.591], [8.335, 0.04, 6.315], [10.143, 5.045, 6.206], [9.783, 1.206, 14.131], [5.351, 8.254, 6.16], [6.801, 5.226, 11.972], [0.221, 0.751, 12.848], [2.798, 0.661, 8.419], [10.41, 5.684, 12.608], [7.87, 0.024, 11.028], [1.246, 8.561, 12.566], [9.176, 7.733, 6.004], [5.084, 4.227, 6.946], [10.095, 8.07, 7.301], [2.203, 3.553, 6.537], [0.196, 9.522, 7.656], [6.27, 3.27, 6.378], [4.989, 9.603, 8.37], [3.316, 0.903, 14.091], [9.394, 0.018, 7.57], [9.0, 0.885, 10.176], [4.881, 4.463, 10.069], [2.123, 1.965, 6.232], [4.626, 6.909, 11.396], [8.318, 9.49, 12.148], [4.61, 1.865, 14.012], [6.756, 10.362, 6.654], [8.835, 9.25, 5.386], [3.545, 7.599, 12.331], [1.342, 8.619, 15.339], [10.26, 2.956, 9.028], [2.582, 0.539, 6.82], [6.294, 7.138, 6.877], [2.946, 9.607, 10.722], [7.734, 7.048, 6.196], [6.444, 4.922, 10.405], [8.393, 3.211, 10.9], [7.698, 2.559, 12.25], [6.764, 3.802, 12.779], [9.575, 7.49, 13.723], [1.503, 1.213, 10.573], [10.331, 5.324, 7.808], [4.411, 3.405, 11.209], [0.843, 5.152, 10.206], [8.844, 2.386, 9.554], [1.956, 6.195, 14.361], [3.7, 4.014, 6.129], [6.004, 8.76, 9.335], [6.982, 4.58, 19.343], [1.784, 7.344, 22.107], [5.282, 0.661, 23.634], [0.034, 0.974, 21.808], [5.281, 3.468, 23.572], [9.033, 2.221, 19.918], [8.785, 2.094, 22.102], [5.503, 0.899, 17.335], [0.191, 2.115, 15.09], [1.782, 0.661, 23.63], [3.354, 3.034, 19.062], [7.005, 7.697, 17.841], [5.286, 8.721, 23.581], [5.285, 7.345, 22.111], [1.773, 2.208, 19.995], [9.154, 10.344, 14.701], [3.535, 10.01, 23.206], [1.634, 7.365, 20.029], [0.036, 10.012, 23.204], [0.529, 0.484, 17.29], [3.534, 0.975, 21.814], [8.785, 5.909, 23.632], [5.28, 5.907, 23.634], [7.038, 8.753, 21.629], [1.927, 9.613, 16.799], [0.034, 6.227, 21.812], [8.232, 6.015, 18.607], [2.618, 0.713, 15.553], [1.783, 5.908, 23.628], [3.534, 6.228, 21.812], [1.78, 3.468, 23.567], [7.034, 6.229, 21.819], [2.525, 3.126, 17.08], [3.528, 3.498, 21.617], [0.032, 4.757, 23.197], [5.754, 10.306, 19.137], [0.034, 8.748, 21.626], [8.66, 7.493, 19.95], [0.209, 3.58, 19.54], [3.53, 4.758, 23.198], [5.283, 2.094, 22.105], [7.473, 1.095, 17.35], [5.259, 2.829, 16.793], [7.035, 10.011, 23.21], [5.093, 6.134, 15.975], [1.783, 2.093, 22.098], [7.027, 8.844, 19.53], [1.787, 8.719, 23.576], [8.783, 3.47, 23.571], [0.029, 3.499, 21.614], [2.619, 6.324, 18.621], [5.939, 7.929, 16.112], [9.183, 1.174, 18.2], [9.413, 6.368, 17.015], [7.032, 3.502, 21.619], [7.034, 0.979, 21.82], [8.786, 8.72, 23.584], [1.973, 4.624, 19.492], [5.24, 7.909, 20.012], [7.032, 4.759, 23.203], [4.21, 4.343, 16.277], [3.786, 9.535, 19.559], [5.118, 9.749, 16.317], [8.789, 0.662, 23.631], [0.185, 8.886, 19.577], [9.722, 5.22, 19.447], [4.068, 4.942, 18.221], [5.547, 6.114, 12.481], [8.931, 9.956, 19.278], [3.543, 8.752, 21.624], [7.134, 8.27, 14.69], [8.785, 7.347, 22.112], [6.505, 3.674, 20.179], [8.11, 6.12, 12.314], [10.336, 2.842, 17.702], [0.936, 7.612, 13.984], [5.444, 2.822, 19.998], [3.998, 3.128, 12.883], [0.15, 6.865, 17.24], [2.346, 4.884, 12.387], [8.453, 9.001, 13.819], [3.571, 4.364, 14.218], [0.31, 8.2, 17.694], [1.094, 2.122, 16.574], [1.787, 9.95, 19.492], [9.302, 6.427, 12.868], [3.394, 10.006, 13.303], [3.74, 0.981, 18.499], [3.276, 8.373, 17.974], [2.498, 1.97, 12.964], [1.312, 6.137, 17.192], [2.597, 5.248, 13.708]]}, "structure_after_r2SCAN": {"cell_angstrom": [10.5, 10.5, 29.0], "elements": "O O O O O Si O Si O O O O Si O Si O Si O Si O O O O Si O Si Si Si O Si O O O Si O Si Si O Si Si O O Si O O Si O Si O O O O O O O Si Si O O O O Si O O O O O O Si O O Si O Hf O O O O Hf Hf O O Hf O O Hf O O Hf O Hf O O O O O Hf O Hf O O O O O O O Hf O O O Hf Hf Hf O O Hf O Hf Hf O O O Hf Hf Hf O O O O O O Hf Hf Hf O O Hf O O O O O O Hf B O O Al O Al B O Al O O Al O B O O O O O B", "tags": "00010111010101100110000000010110111000000010110111001100010111111011110112222121121122112121222212112222122121122112121222111122211211121111121211111111111111111111", "positions_angstrom": [[1.98, 3.914, 8.125], [7.871, 2.614, 8.243], [5.545, 5.747, 6.747], [5.418, 8.157, 10.666], [4.013, 0.08, 6.167], [1.109, 1.8, 11.988], [4.034, 5.94, 10.248], [0.776, 4.783, 11.723], [9.98, 6.447, 5.366], [8.571, 2.195, 13.395], [4.756, 4.007, 8.515], [6.87, 1.275, 11.624], [0.583, 4.335, 8.855], [7.144, 9.808, 9.765], [2.701, 9.033, 12.191], [0.914, 9.46, 9.105], [7.845, 2.907, 6.628], [0.413, 3.235, 11.872], [2.04, 10.493, 9.684], [8.814, 4.104, 6.107], [8.344, 1.584, 5.793], [6.611, 7.559, 8.424], [1.002, 4.284, 5.712], [5.262, 9.753, 6.783], [1.362, 9.98, 6.591], [8.335, 0.04, 6.315], [10.143, 5.045, 6.206], [9.738, 1.284, 14.073], [5.351, 8.254, 6.16], [6.761, 5.283, 11.939], [0.219, 0.8, 12.838], [2.798, 0.661, 8.419], [10.309, 5.697, 12.604], [7.835, 0.082, 10.987], [1.212, 8.561, 12.464], [9.176, 7.733, 6.004], [5.084, 4.227, 6.946], [10.095, 8.07, 7.301], [2.203, 3.553, 6.537], [0.196, 9.522, 7.656], [6.27, 3.27, 6.378], [4.989, 9.603, 8.37], [3.262, 1.001, 14.031], [9.394, 0.018, 7.57], [8.997, 0.933, 10.186], [4.859, 4.528, 10.041], [2.123, 1.965, 6.232], [4.606, 6.972, 11.373], [8.293, 9.589, 12.131], [4.59, 1.913, 13.96], [6.756, 10.362, 6.654], [8.835, 9.25, 5.386], [3.55, 7.672, 12.332], [1.275, 8.752, 15.207], [10.26, 2.956, 9.028], [2.582, 0.539, 6.82], [6.294, 7.138, 6.877], [2.958, 9.662, 10.715], [7.734, 7.048, 6.196], [6.419, 4.991, 10.372], [8.36, 3.271, 10.862], [7.628, 2.603, 12.177], [6.727, 3.854, 12.739], [9.526, 7.567, 13.67], [1.464, 1.235, 10.545], [10.331, 5.324, 7.808], [4.385, 3.473, 11.175], [0.779, 5.195, 10.186], [8.836, 2.419, 9.545], [1.916, 6.257, 14.321], [3.7, 4.014, 6.129], [6.02, 8.774, 9.321], [6.86, 4.969, 19.165], [1.633, 7.755, 21.923], [5.131, 1.072, 23.45], [-0.117, 1.385, 21.624], [5.13, 3.879, 23.388], [8.868, 2.626, 19.737], [8.634, 2.504, 21.918], [5.384, 1.291, 17.129], [0.094, 2.287, 14.983], [1.631, 1.072, 23.446], [3.223, 3.406, 18.943], [6.85, 8.052, 17.675], [5.135, 9.132, 23.396], [5.134, 7.756, 21.927], [1.61, 2.592, 19.828], [9.145, 10.422, 14.691], [3.384, 10.42, 23.022], [1.49, 7.768, 19.855], [-0.115, 10.422, 23.02], [0.38, 0.78, 17.199], [3.383, 1.386, 21.63], [8.634, 6.319, 23.448], [5.128, 6.318, 23.45], [6.887, 9.164, 21.445], [1.73, 9.855, 16.643], [-0.117, 6.638, 21.628], [8.102, 6.402, 18.411], [2.492, 0.936, 15.469], [1.632, 6.318, 23.444], [3.383, 6.639, 21.628], [1.629, 3.879, 23.383], [6.882, 6.64, 21.635], [2.402, 3.448, 16.938], [3.376, 3.908, 21.433], [-0.12, 5.168, 23.012], [5.658, 10.698, 18.927], [-0.117, 9.159, 21.442], [8.512, 7.874, 19.768], [0.06, 3.973, 19.355], [3.379, 5.169, 23.014], [5.132, 2.504, 21.921], [7.348, 1.496, 17.141], [5.163, 3.236, 16.612], [6.884, 10.422, 23.026], [4.828, 6.535, 15.868], [1.632, 2.504, 21.914], [6.892, 9.225, 19.341], [1.636, 9.13, 23.392], [8.632, 3.88, 23.387], [-0.122, 3.91, 21.43], [2.503, 6.689, 18.505], [5.77, 8.274, 15.965], [9.03, 1.556, 18.038], [9.297, 6.734, 16.823], [6.881, 3.913, 21.435], [6.883, 1.389, 21.636], [8.635, 9.131, 23.4], [1.82, 5.013, 19.358], [5.083, 8.312, 19.832], [6.881, 5.169, 23.019], [4.041, 4.7, 16.165], [3.662, 9.95, 19.38], [5.032, 10.131, 16.113], [8.638, 1.073, 23.447], [0.051, 9.312, 19.407], [9.596, 5.624, 19.25], [3.928, 5.278, 18.122], [5.494, 6.14, 12.457], [8.774, 10.348, 19.118], [3.392, 9.162, 21.44], [7.044, 8.432, 14.591], [8.634, 7.758, 21.928], [6.374, 4.069, 20.002], [8.039, 6.211, 12.283], [10.232, 3.18, 17.534], [0.889, 7.667, 13.913], [5.316, 3.214, 19.823], [4.012, 3.191, 12.842], [0.029, 7.215, 17.088], [2.264, 4.985, 12.308], [8.429, 9.097, 13.787], [3.563, 4.482, 14.09], [0.156, 8.553, 17.551], [0.993, 2.396, 16.463], [1.668, 10.344, 19.36], [9.234, 6.493, 12.837], [3.291, 10.068, 13.312], [3.65, 1.389, 18.366], [3.141, 8.769, 17.806], [2.487, 2.055, 12.889], [1.198, 6.5, 17.076], [2.551, 5.341, 13.606]]}, "run_times": ["melt and quench of 2 cells with the learned potential PET-MAD, 64 runs (164 atoms): 2,103 to 6,297 s each on 4 vCPUs (AMD EPYC, Intel Xeon).", "r²SCAN relaxation, 128 runs (164 atoms): 118 to 925 s each on 16 vCPUs (AMD EPYC, Intel Xeon).", "HSE06 single point, 4 runs (164 atoms): 369 to 558 s each on 16 vCPUs (AMD EPYC)."]}